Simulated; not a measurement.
{"material": "amorphous Si₆₉P₂₁Sr₁₀ oxide", "family": "silicate glasses and oxynitrides", "design": {"base": "Si", "second": "P", "second_percent": 21, "third": "Sr", "third_percent": 10, "fourth": null, "fourth_percent": 0, "nitrogen": 0}, "nominal_atomic_percent": {"O": 66.72, "P": 6.99, "Si": 22.96, "Sr": 3.33}, "method": "The learned potential PET-MAD-S 1.6 cooled 6 melts of about 101 atoms (starting temperature 4000 to 4500 K) at 88 to 98 K/ps, with its pressure corrected to DFT's, to 45% of their starting temperature, and then to 300 K in a few ps. r²SCAN+rVV10 then relaxed each glass's atoms and volume at 0 K. Springs kept the hot anions from pairing. So fast a quench leaves more disorder than a real glass has, and the composition may really crystallise or unmix. VASP then calculated the cells in r²SCAN+rVV10 at one k-point, without spin. A cell counts as relaxed if no force is over 0.15 eV/Å. A learned potential proposes how the ions follow a strain or a field, and directions in which it slides are pinned. That can leave one cell's modulus a fifth too high. The moduli are Voigt's averages, an upper bound. Neighbours are counted within 1.32 times the cation's usual distance to its three nearest anions, and their means are over the cations. The mean bond length averages each kind of bond's median. The formation energy is from the elements' crystals and molecules, whose runs had their own cutoff and k-meshes, with no correction. The electrons' responses are plain r²SCAN's. The spectrum is of independent electrons on a finer mesh, with the empty bands raised by HSE06's shift. Tauc's line is fitted where α is 30,000 to 200,000 per cm, and no gap is given where it ends well below the cells' lowest transitions. The index is at 633 nm, from ε∞ in a finite field, with that spectrum's dispersion.", "check_against_measurements": {"summary": "Against measurements on dense films and bulk glasses of oxides and oxynitrides, this method's mean error, and its root-mean-square error in a change, were: density 1% low and 5% (45 cases); Young's modulus 18% low and 21% (29 cases); index 1% high and 3% (34 cases); dielectric constant κ 3% low and 37% (76 cases); Tauc gap 13% low and 23% (31 cases, and 1 with no value). Over amorphous materials of all sorts, they were 1% high and 2% for 50 bond lengths, and 1% high and 13% for 53 coordination numbers. No formation energy or thermal conductivity was compared.", "properties": {"density": {"bar": "met", "least_change_taken_as_resolved": "12%"}, "Young's modulus": {"bar": "missed, with an error in a change of 21% (23% among films), against a bar of 11% and 64% for predicting no change", "least_change_taken_as_resolved": "26%"}, "refractive index": {"bar": "missed, with an error in a change of 4.1% among films, against a bar of 3.5% and 19% for predicting no change", "least_change_taken_as_resolved": "7%"}, "dielectric constant κ": {"bar": "missed, with an error in a change of 37% (45% among films), against a bar of 15% and 90% for predicting no change", "least_change_taken_as_resolved": "45%"}, "Tauc gap": {"bar": "missed, with an error in a change of 23%, against a bar of 9% and 39% for predicting no change", "least_change_taken_as_resolved": "26%"}, "mean bond length": {"bar": "missed, with an error in a change of 2.7% among films, against a bar of 2% and 22% for predicting no change", "least_change_taken_as_resolved": "4%"}, "mean coordination number": {"bar": "missed, with an error in a change of 13% (15% among films), against a bar of 10% and 69% for predicting no change", "least_change_taken_as_resolved": "17%"}}}, "density_g_per_cm3": {"mean": 2.542, "standard_error": 0.073, "cells": 6}, "youngs_modulus_gpa": {"mean": 56.061, "standard_error": 4.705, "cells": 6}, "refractive_index": {"mean": 1.505, "standard_error": 0.02, "cells": 4}, "static_dielectric_constant": {"mean": 4.813, "standard_error": 0.228, "cells": 4}, "tauc_gap_ev": {"mean": 7.168, "standard_error": 0.06, "cells": 4}, "mean_coordination": {"mean": 4.244, "standard_error": 0.054, "cells": 6}, "mean_bond_length_angstrom": {"mean": 1.747, "standard_error": 0.021, "cells": 6}, "formation_energy_ev_per_atom": {"mean": -2.854, "standard_error": 0.017, "cells": 6}, "reuss_lower_bound_on_youngs_modulus_gpa": 46.448, "neighbours": {"O": {"P": {"number": 0.417, "median_distance_angstrom": 1.544}, "Si": {"number": 1.392, "median_distance_angstrom": 1.623}, "Sr": {"number": 0.308, "median_distance_angstrom": 2.584}}, "P": {"O": {"number": 4.0, "median_distance_angstrom": 1.544}}, "Si": {"O": {"number": 4.036, "median_distance_angstrom": 1.623}}, "Sr": {"O": {"number": 6.2, "median_distance_angstrom": 2.584}}}, "spectrum": {"note": "Near and below the gap it includes the defect states that so fast a quench leaves.", "photon_energy_ev": [6.2, 6.7, 7.2, 7.7, 8.2, 8.7, 9.2, 9.7, 10.2], "epsilon_2": [0.01, 0.026, 0.048, 0.101, 0.18, 0.337, 0.605, 0.907, 1.267]}, "notes_on_the_results": {"remarks": ["HSE06's highest filled and lowest empty levels at Γ, which may be a defect's, lie 5.49, 5.78, 5.93, 5.36 eV apart in the cells. It puts the six levels on each side of the gap 1.08 eV further apart, on average, than r²SCAN does.", "Tauc's line is fitted to the cells' mean r²SCAN spectrum of independent electrons, raised by that much, where α is 30,000 to 200,000 cm⁻¹. α first reaches 10,000 cm⁻¹ at 7.20 eV and 100,000 cm⁻¹ at 8.90 eV.", "The cells' own indices are 1.444, 1.523, 1.524, 1.526, and those cells' mean density is 2.544 g/cm³."]}, "run_times": ["melt and quench on the learned potential PET-MAD-S 1.6 (with VASP's single points, to correct its pressure), 6 runs (98 to 103 atoms): 5,105 to 10,872 s each on 4 vCPUs (AMD EPYC).", "r²SCAN+rVV10 relaxation in VASP, 6 runs (98 to 103 atoms): 300 to 1,585 s each on 16 vCPUs (AMD EPYC).", "r²SCAN response to a field in VASP, 4 runs (98 to 103 atoms): 832 to 1,984 s each on 16 vCPUs (AMD EPYC, Intel Xeon).", "r²SCAN+rVV10 force constants in VASP, 4 runs (98 to 103 atoms): 530 to 1,052 s each on 16 vCPUs (AMD EPYC, Intel Xeon).", "r²SCAN+rVV10 elastic constants in VASP, 6 runs (98 to 103 atoms): 644 to 1,401 s each on 16 vCPUs (AMD EPYC, Intel Xeon).", "HSE06 levels in VASP, 4 runs (98 to 103 atoms): 142 to 163 s each on 16 vCPUs (AMD EPYC, Intel Xeon).", "r²SCAN optical spectrum in VASP, 4 runs (98 to 103 atoms): 358 to 668 s each on 16 vCPUs (AMD EPYC, Intel Xeon).", "r²SCAN response to a field in VASP (again, by damped steps, as the Born charges had missed their sum rule) (103 atoms): 1,813 s on 16 vCPUs (AMD EPYC)."]}